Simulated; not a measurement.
{"formula": "Sr4InBi8", "space_group": "Pmm2", "property": "orbital make-up of the electronic states", "method": {"name": "r²SCAN+rVV10, with Löwdin's projections of the states", "program": "our DFT code", "known_error": "In our tests on 61 crystals, our DFT code and VASP agreed within 0.05 eV on a centre and 1 point on a share nine times in ten, but another choice of orbitals often changes a share by 10 to 60% of itself, and typically moves a centre by 0.1 eV, or by 0.3 for an early metal's d and 0.7 for a metal's p."}, "notes": ["Our DFT code projects the states on free atoms' orbitals, made orthogonal by Löwdin's method, and our own script averages over energy, so counts and shares are approximate.", "A shell's centre is the mean energy of the middle 80% of its filled states, over all its element's atoms, and its marks are the means around their 10% and 90% points. Its count includes its share of the bonds, so a formally empty shell has one too.", "Energies are from the Fermi level, and states are counted down to −17 eV. A shell may have gaps between its marks, so its centre is a mean and needn't be a level. Weight in a distant band can pull a mark far out, and the centre too.", "Densities of states are of both spins, and are converged to about 5%, except beside narrow peaks and in dips. Those at the Fermi level are averaged over about 0.1 eV, so beside a steep edge they take in its tail.", "The rest of the states lies in shells that aren't named, such as most elements' outer s, or in no orbital, as between the atoms. Most metals' empty p shells aren't projected on, so their neighbours' counts and shares take in part of that weight.", "The empty d shell of Sr is projected on for the shares, and not for the counts.", "The d shell of Sr is wide enough to take in part of the neighbours' states, so its weight at the Fermi level can be too high.", "These states are calculated without spin–orbit coupling, which would split Bi 6p and In 5p."], "structure": {"cell": {"a": 4.584, "b": 4.988, "c": 19.161}, "sites": [["Sr", "1a", 0, 0, 0], ["Sr", "1b", 0, 0.5, 0.4603], ["Sr", "1c", 0.5, 0, 0.1851], ["Sr", "1d", 0.5, 0.5, 0.6811], ["In", "1a", 0, 0, 0.7551], ["Bi", "1a", 0, 0, 0.3292], ["Bi", "1a", 0, 0, 0.5999], ["Bi", "1b", 0, 0.5, 0.1544], ["Bi", "1b", 0, 0.5, 0.8556], ["Bi", "1c", 0.5, 0, 0.4801], ["Bi", "1c", 0.5, 0, 0.8589], ["Bi", "1d", 0.5, 0.5, 0.0395], ["Bi", "1d", 0.5, 0.5, 0.3142]], "relaxed_in": "r²SCAN+rVV10", "starting_structure": "a calculated one from the Alexandria database"}, "values": {"filled_shells": {"In 5s": {"electrons_per_atom": 1.4, "centre_eV": -5.36, "lower_mark_eV": -9.2, "upper_mark_eV": -1.0}, "In 5p": {"electrons_per_atom": 2.1, "centre_eV": null, "lower_mark_eV": null, "upper_mark_eV": -1.1}, "Bi 6s": {"electrons_per_atom": 1.9, "centre_eV": -10.88, "lower_mark_eV": -12.2, "upper_mark_eV": -7.1}, "Bi 6p": {"electrons_per_atom": 3.7, "centre_eV": -2.45, "lower_mark_eV": -5.0, "upper_mark_eV": -0.7}}, "states_at_the_fermi_level_per_eV_per_atom": 0.33, "mean_states_per_eV_per_atom_in_ranges_from_the_fermi_level": {"−1.5 to 0 eV": 0.47, "−0.3 to 0 eV": 0.35, "0 to 0.3 eV": 0.33, "0 to 1.5 eV": 0.5}, "shares_at_the_fermi_level_percent": {"Bi 6p": 70, "Sr 4d": 16, "Bi 6s": 5, "In 5p": 4, "In 5s": 2, "the rest": 4}, "states_at_the_fermi_level_per_eV_per_atom_of_its_element": {"Sr 4d": 0.16, "In 5s": 0.069, "In 5p": 0.16, "Bi 6s": 0.025, "Bi 6p": 0.37}}, "ground_state": {"method": "r²SCAN+rVV10", "program": "our DFT code", "energy_above_hull_meV_per_atom": 77, "magnetic_order": "none"}, "notes_on_the_results": {"notes": ["Part of In 5p lies far down, among the s bands, which pull its lower mark down to −11.5 eV, and can pull its centre too, which comes out at −4.00 eV, so neither is given as a value.", "Within 1.5 eV of the Fermi level the density of states, per eV and atom and averaged over about 0.1 eV, is highest (0.73) at +1.35 eV. Within 1.5 eV of the Fermi level it is lowest (0.33) at the Fermi level."]}, "run_times": {"this_property": ["Our DFT code, r²SCAN+rVV10 single point with density of states, 2 runs (13 atoms, 168 k-points, 728-point k-mesh for the density of states): 1.9 to 2.1 min each on 16 vCPUs (AMD EPYC).", "Of these, the runs added for the analysis of the shells (methods run: r²SCAN+rVV10) used 33 vCPU-minutes.", "Of these, the runs added for the analysis of the Fermi level (methods run: r²SCAN+rVV10) used 30 vCPU-minutes.", "A calculation may also rest on runs that weren't added for it."]}}